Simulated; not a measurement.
{"formula": "BaCuBiAs", "space_group": "P4/nmm", "property": "relaxed structure and formation energy", "method": {"name": "r²SCAN+rVV10", "program": "dft"}, "notes": ["A learned potential took the relaxation's first steps, and DFT finished it. No distortion of lower symmetry was looked for, except any that an order of spins or orbitals brings, so the crystal may be unstable against one.", "The values with spin–orbit coupling rest on a further run, with no atom moved. All the others leave it out.", "The hull is built from a list of measured and predicted phases of these elements, in the same method. Most of those were relaxed by a learned potential and then loosely by DFT, which in a few left the potential's cell as it was.", "In our tests the cohesive energies of 22 transition metals missed by 0.4 eV per atom on average, and a compound carries its elements' errors in proportion.", "Without spin–orbit coupling, which lowers free atoms of Tl, Pb, Bi and Po, the cohesive energy is too high.", "The formation energy is relative to bcc Ba, fcc Cu, rhombohedral Bi and grey As.", "Our list of phases has no other structure of this formula, so none was compared."], "structure": {"origin_choice": 2, "cell": {"a": 4.378, "c": 11.36}, "sites": [["Ba", "2c", 0.25, 0.25, 0.2276], ["Cu", "2a", 0.75, 0.25, 0], ["Bi", "2b", 0.75, 0.25, 0.5], ["As", "2c", 0.25, 0.25, 0.8935]], "relaxed_in": "r²SCAN+rVV10", "before_relaxation": {"source": "a calculated one from the Alexandria database", "space_group": "P4/nmm", "origin_choice": 2, "cell": {"a": 4.435, "c": 11.523}, "sites": [["Ba", "2c", 0.25, 0.25, 0.2262], ["Cu", "2a", 0.75, 0.25, 0], ["Bi", "2b", 0.75, 0.25, 0.5], ["As", "2c", 0.25, 0.25, 0.8932]]}}, "values": {"formation_energy_eV_per_atom": -0.665, "energy_above_hull_meV_per_atom": 38, "cohesive_energy_eV_per_atom": 3.66, "band_gap_eV": 0.0, "states_at_fermi_level_per_eV_per_atom": null, "unenhanced_sommerfeld_coefficient_mJ_per_K2_per_mol_of_atoms": null, "density_g_per_cm3": 7.39, "volume_Å3_per_atom": 27.22, "magnetic_order": "none", "formation_energy_with_spin_orbit_eV_per_atom": -0.671, "band_gap_with_spin_orbit_eV": 0.0, "states_at_fermi_level_with_spin_orbit_per_eV_per_atom": null, "dimensions_of_bonding": 3, "is_polar": false, "nearest_neighbours_Å": {"Cu–As": 2.5, "Bi–Bi": 3.1, "Ba–As": 3.39}, "neighbours": {"Ba": "4 As at 3.39 Å, 4 Cu at 3.39 Å and 4 Bi at 3.79 Å [1 more As at 3.80 Å]", "Cu": "4 As at 2.50 Å [CuAs₄ tetrahedron, angles 104 to 122°]", "Bi": "4 Bi at 3.10 Å and 4 Ba at 3.79 Å", "As": "4 Cu at 2.50 Å and 4 Ba at 3.39 Å"}, "shortest_distances_of_other_pairs_Å": {"Cu–Cu": 3.1}, "lowest_mixture_of_other_formulas": [{"formula": "Ba2Cu3As4", "space_group": "Ibam", "share_of_atoms": 0.562, "formation_energy_eV_per_atom": -0.704, "structure_is_by_analogy": true}, {"formula": "BaBi2", "space_group": "P2_1/m", "share_of_atoms": 0.375, "formation_energy_eV_per_atom": -0.817, "structure_is_by_analogy": true}, {"formula": "Cu", "share_of_atoms": 0.062}], "energy_above_that_mixture_meV_per_atom": 38}, "notes_on_the_results": {"notes": ["Through its 4 As, Ba shares edges with 4 Ba and 4 Cu, and corners with 4 Ba (Ba–As–Ba 132°) and 8 Cu. Through its 4 As, Cu shares edges with 4 Ba and 4 Cu, and corners with 8 Ba and 4 Cu (Cu–As–Cu 122°). That count leaves out Bi.", "No lower state came from starting with parallel or opposed spins.", "No value is given for the states at the Fermi level or the Sommerfeld coefficient, since the k-mesh may be too coarse for them."], "on_the_method": {"known_error": "On compounds with a large volume per atom in our tests, it missed measured formation enthalpies by 0.06 eV per atom and volumes by 1.7% on average. Its competing phases and elements may have used any of our builds. Put on one zero, their energies agreed within 0.13 meV per atom in nine of ten, but about one magnetic run in fifty ended in another state."}}, "run_times": {"relaxation_and_ground_state": ["The learned potential PET-MAD, first guess at the structure, which DFT may not use (8 atoms): 11 s on 4 vCPUs (Intel Xeon).", "r²SCAN+rVV10 single point, 6 runs (8 atoms): from 11 s (144 k-points, light settings) to 21 s (384 k-points) on 4 vCPUs (AMD EPYC), summing to 96 s.", "r²SCAN+rVV10 single point, 4 runs (16 atoms, 72 k-points, spin-polarised, light settings): 11 to 24 s each on 16 vCPUs (AMD EPYC), summing to 66 s.", "r²SCAN+rVV10 relaxation (8 atoms, 196 k-points, 4 steps): 8 s on 16 vCPUs (AMD EPYC).", "r²SCAN+rVV10 single point with band energies (8 atoms, 196 k-points, bands at 121 k-points): 10 s on 16 vCPUs (AMD EPYC).", "r²SCAN+rVV10 single point with density of states (8 atoms, 147 k-points, 1,176-point k-mesh for the density of states): 10 s on 16 vCPUs (AMD EPYC).", "r²SCAN+rVV10+SOC single point with density of states (8 atoms, 147 k-points, 1,176-point k-mesh for the density of states): 30 s on 16 vCPUs (AMD EPYC).", "Together these used 40 vCPU-minutes."]}}